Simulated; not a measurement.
{"material": "amorphous B₅₄Si₄₆ oxide", "nominal_atomic_percent": {"B": 19.78, "O": 63.37, "Si": 16.85}, "how_its_cells_were_made": "The learned potential PET-MAD-S 1.6 cooled 6 melts of about 101 atoms (starting temperature 3800 to 4500 K) at 100 to 120 K/ps, with its pressure corrected to DFT's, to 45% of their starting temperature, and then to 300 K in a few ps. VASP, in r²SCAN+rVV10 without spin, then relaxed each glass's atoms and volume at 0 K. Springs kept the hot anions from pairing. So fast a quench leaves more disorder than a real glass has, and the composition may really crystallise or unmix.", "caution": "Some of these results are doubtful; see the notes after them.", "cell": "Number 3 of 6. One cell's values scatter about the glass's.", "atoms_in_the_cell": {"B": 20, "O": 64, "Si": 17}, "structure": {"method": "A learned potential's quench, last relaxed in r²SCAN+rVV10 by our DFT code.", "cubic_cell_side_angstrom": 11.444, "positions_angstrom": {"B": [[8.87, 5.13, 3.95], [5.0, 2.51, 8.49], [4.52, 5.67, 1.25], [11.29, 9.92, 3.15], [9.38, 1.93, 0.97], [8.44, 6.43, 6.01], [4.48, 5.38, 6.95], [9.28, 2.65, 4.83], [7.74, 1.16, 6.03], [3.79, 3.04, 6.59], [10.54, 0.56, 4.22], [10.95, 7.55, 3.42], [2.5, 1.68, 1.85], [1.49, 2.6, 7.07], [3.25, 11.4, 0.28], [5.94, 5.58, 8.91], [4.01, 6.75, 3.42], [11.39, 0.8, 6.57], [0.6, 5.8, 0.36], [2.29, 6.42, 10.14]], "O": [[0.33, 2.1, 6.53], [9.83, 3.16, 1.37], [8.33, 6.18, 4.67], [8.9, 5.49, 6.87], [1.2, 9.76, 3.14], [4.13, 6.67, 6.8], [1.55, 5.31, 1.22], [9.52, 4.39, 9.18], [9.98, 1.78, 4.02], [0.02, 0.11, 7.74], [8.44, 0.78, 9.59], [6.15, 11.21, 0.53], [1.61, 7.4, 6.46], [8.33, 4.93, 0.18], [5.55, 5.04, 7.71], [5.17, 6.66, 0.6], [11.1, 6.42, 7.89], [4.7, 7.93, 3.31], [10.96, 0.13, 5.45], [3.07, 6.57, 4.4], [3.63, 8.87, 5.54], [7.3, 0.62, 4.84], [8.17, 1.4, 1.42], [10.53, 8.76, 3.09], [2.64, 2.34, 6.39], [10.15, 1.23, 0.07], [10.59, 8.25, 5.96], [3.77, 10.41, 3.45], [4.89, 2.41, 7.12], [4.0, 4.6, 0.55], [3.12, 1.26, 0.7], [2.7, 5.42, 9.29], [10.5, 10.54, 9.89], [8.77, 6.62, 9.36], [8.63, 2.19, 5.97], [5.99, 9.76, 4.7], [3.16, 7.41, 10.5], [8.63, 10.55, 0.26], [2.72, 10.39, 1.05], [2.34, 3.0, 2.04], [3.99, 3.1, 9.2], [8.94, 5.34, 2.61], [9.22, 3.95, 4.52], [10.73, 5.64, 0.66], [3.76, 4.39, 6.33], [11.31, 6.43, 3.71], [8.6, 9.82, 5.0], [10.66, 11.12, 3.18], [1.48, 3.29, 8.25], [5.35, 8.93, 10.82], [5.45, 6.76, 9.37], [1.0, 6.41, 10.65], [6.09, 1.98, 9.13], [7.51, 10.59, 2.7], [7.32, 0.62, 7.2], [2.05, 0.8, 2.79], [6.83, 4.83, 9.61], [6.26, 10.84, 9.3], [3.96, 11.15, 10.6], [0.33, 8.95, 8.19], [1.96, 3.46, 10.86], [9.37, 9.87, 7.57], [8.12, 7.69, 6.48], [4.25, 5.7, 2.59]], "Si": [[7.6, 11.31, 1.26], [3.06, 7.37, 5.81], [4.79, 7.44, 10.66], [2.53, 3.79, 9.38], [9.52, 4.73, 1.25], [9.68, 5.76, 8.27], [2.43, 10.68, 2.62], [10.77, 10.22, 8.34], [5.46, 10.52, 10.66], [0.2, 7.74, 7.12], [8.33, 5.18, 10.05], [9.44, 0.04, 10.64], [9.13, 8.94, 6.25], [7.05, 0.72, 8.78], [2.49, 4.06, 0.83], [4.54, 9.25, 4.26], [7.34, 10.55, 4.3]]}}, "density": {"method": "The volume that VASP's r²SCAN+rVV10 gave after the learned potential's quench.", "known_error": "It was 4% from the measured density (root mean square) in 45 oxide glasses and dense films.", "g_per_cm3": 1.9}, "thermal_conductivity": {"method": "Calculated by the harmonic theory of Allen and Feldman, in r²SCAN+rVV10 without spin, by our plane-wave PAW DFT code. That relaxed the cell's atoms again at its volume, to 0.003 eV/Å, and found its force constants by perturbation theory, at 500 eV and Γ. They were interpolated to 4×4×4 wavevectors, with the long-ranged forces of the Born charges. A mode's diffusivity sums its couplings to the others by the heat flux, and we gave that sum's delta function a Gaussian's standard deviation of 1.8 meV, which is four spacings of the lower half of the modes. The modes have Bose–Einstein statistics, and the structure is frozen at every temperature. Anharmonicity, the long free paths of sound waves, any electrons' heat and a film's interfaces are left out.", "known_error": "It usually reads low, and it failed its check on films. For about 55 bulk oxide glasses at room temperature, it gave a median 0.8 of the measured value, and 0.65 to 1.1 for eight in ten. About a quarter of those were measured as diffusivities, which we multiplied by our own heat capacities. For 19 oxide and nitride films the median was 0.8 too, but that range was 0.5 to 1.6, and it predicted the changes between one laboratory's films no better than assuming none. In–Zn and In–Ga–Zn oxides read 0.45 to 0.75, and no oxide of Hf or Zr could be checked. Other temperatures are nearly unchecked, and the cold values can be much lower still, as Si₃N₄'s was at 100 K.", "at_300_k_w_per_m_k": 0.616, "along_x_y_and_z_at_300_k_w_per_m_k": [0.525, 0.591, 0.734], "by_temperature_w_per_m_k": {"100 K": 0.32, "150 K": 0.426, "200 K": 0.505, "250 K": 0.567, "300 K": 0.616, "400 K": 0.69, "500 K": 0.741, "600 K": 0.778}}, "dielectric_response": {"method": "Perturbation theory in r²SCAN+rVV10 by our DFT code, on a shifted 2×2×2 mesh, with the ions' part from the harmonic modes at Γ. One soft mode can dominate that part in a cell.", "known_error": "These weren't themselves checked against measurements. In 356 oxide cells both constants were a median 2% above those of a method in VASP, whose static constant erred by about 25% against measured oxides. That one was 1.6 to 1.8 times too high for five of nine films with much La or Zr, and only 0.4 to 0.6 of the four highest measured constants, those of Nb₂O₅, SrTa₂O₆, LaLuO₃ and a bismuth borate.", "electronic_dielectric_constant": 2.05, "static_dielectric_constant": 3.29, "mean_born_charges_e": {"B": 2.15, "O": -1.51, "Si": 3.14}}, "notes_on_the_results": {"caution": ["In this cell, as last relaxed in r²SCAN+rVV10 by our DFT code, boron has only two neighbours within 2 Å at 1 of 20 sites. The learned potential's fast quench often leaves such atoms, which a real glass needn't have. In r²SCAN+rVV10, cells with them typically have a harmonic mode at 1,800 to 2,100 cm⁻¹, which cells without them lack."]}, "run_times": ["r²SCAN+rVV10 relaxation, perturbation theory with a field and Allen–Feldman sums in our DFT code (101 atoms): 736 s on 16 vCPUs (AMD EPYC)."]}